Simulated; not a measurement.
{"material": "amorphous Hf₅₃Si₂₄Al₂₃ oxide", "nominal_atomic_percent": {"Al": 7.97, "Hf": 18.37, "O": 65.34, "Si": 8.32}, "how_its_cells_were_made": "The learned potential PET-MAD-S 1.6 cooled 6 melts of about 99 atoms (starting temperature 4300 to 4500 K) at 95 to 99 K/ps, with its pressure corrected to DFT's, to 45% of their starting temperature, and then to 300 K in a few ps. VASP, in r²SCAN+rVV10 without spin, then relaxed each glass's atoms and volume at 0 K. Springs kept the hot anions from pairing. So fast a quench leaves more disorder than a real glass has, and the composition may really crystallise or unmix.", "cell": "Number 4 of 6. One cell's values scatter about the glass's.", "atoms_in_the_cell": {"Al": 8, "Hf": 19, "O": 68, "Si": 9}, "structure": {"method": "A learned potential's quench, last relaxed in r²SCAN+rVV10 by our DFT code.", "cubic_cell_side_angstrom": 10.996, "positions_angstrom": {"Al": [[4.82, 0.9, 9.29], [0.05, 1.09, 8.24], [4.89, 8.47, 2.89], [2.04, 1.62, 1.46], [2.61, 9.39, 0.96], [0.48, 7.14, 8.59], [3.03, 5.11, 7.4], [0.35, 9.69, 9.86]], "Hf": [[8.63, 5.37, 9.66], [3.35, 6.87, 9.77], [8.19, 7.51, 6.57], [0.42, 5.16, 0.1], [8.67, 6.95, 2.25], [5.79, 8.9, 10.73], [0.57, 3.65, 3.68], [9.45, 2.44, 1.38], [2.88, 5.79, 2.54], [5.77, 1.42, 5.76], [9.03, 1.01, 5.87], [4.57, 3.18, 3.42], [1.4, 9.99, 6.68], [8.09, 4.39, 4.32], [4.54, 0.49, 1.64], [3.62, 3.76, 10.58], [10.94, 6.56, 5.21], [7.51, 10.62, 2.92], [5.96, 5.8, 0.97]], "O": [[10.94, 0.35, 9.77], [10.49, 5.71, 9.27], [5.26, 10.59, 6.3], [5.65, 7.68, 1.56], [7.88, 6.19, 0.38], [7.67, 2.1, 9.79], [7.92, 4.14, 8.3], [1.04, 5.06, 2.08], [0.55, 8.94, 5.25], [9.04, 2.77, 5.23], [5.83, 4.05, 10.66], [3.92, 5.72, 6.03], [6.12, 10.28, 1.37], [0.49, 2.26, 1.77], [1.91, 6.72, 4.61], [7.34, 0.5, 4.85], [4.15, 7.08, 3.71], [10.72, 8.7, 2.87], [5.47, 1.51, 10.87], [3.61, 2.61, 1.35], [3.57, 8.64, 10.71], [3.86, 2.08, 5.1], [3.35, 2.01, 9.52], [8.08, 8.79, 2.58], [6.31, 8.05, 6.32], [1.4, 6.82, 10.31], [7.32, 1.71, 7.15], [2.71, 4.07, 3.64], [2.51, 3.47, 7.28], [10.72, 0.06, 6.81], [10.4, 6.97, 1.05], [4.6, 1.65, 7.61], [0.3, 4.66, 5.31], [1.11, 2.01, 4.7], [0.82, 9.32, 0.55], [8.74, 0.67, 1.85], [3.76, 8.45, 5.87], [3.76, 9.65, 2.27], [1.81, 1.0, 7.74], [9.57, 3.56, 2.96], [5.52, 1.31, 3.12], [3.88, 4.98, 8.97], [3.56, 5.68, 0.52], [5.75, 9.32, 4.12], [2.0, 7.69, 1.9], [9.2, 8.19, 4.95], [2.57, 10.85, 5.37], [4.82, 4.87, 2.43], [8.52, 9.33, 7.62], [10.48, 7.1, 7.05], [9.75, 6.03, 3.63], [9.68, 4.03, 0.0], [8.22, 5.67, 5.78], [7.7, 9.1, 10.26], [9.65, 2.09, 7.92], [2.79, 1.05, 3.0], [7.26, 5.6, 2.78], [2.12, 6.54, 7.93], [1.68, 3.79, 10.54], [2.68, 0.2, 0.6], [1.34, 9.05, 8.49], [10.16, 8.42, 9.55], [6.23, 3.37, 4.63], [7.41, 2.91, 1.32], [5.15, 10.26, 9.44], [5.46, 6.96, 10.14], [8.14, 7.07, 8.63], [9.65, 10.74, 4.29]], "Si": [[0.46, 8.07, 1.58], [8.62, 8.62, 9.06], [6.65, 2.65, 10.95], [2.51, 1.23, 4.59], [5.31, 9.12, 5.7], [10.24, 9.27, 4.32], [3.42, 6.99, 5.19], [8.14, 2.56, 8.29], [3.01, 2.1, 7.89]]}}, "density": {"method": "The volume that VASP's r²SCAN+rVV10 gave after the learned potential's quench.", "known_error": "It was 4% from the measured density (root mean square) in 45 oxide glasses and dense films.", "g_per_cm3": 6.18}, "thermal_conductivity": {"method": "Calculated by the harmonic theory of Allen and Feldman, in r²SCAN+rVV10 without spin, by our plane-wave PAW DFT code. That relaxed the cell's atoms again at its volume, to 0.003 eV/Å, and found its force constants by perturbation theory, at 500 eV and Γ. They were interpolated to 4×4×4 wavevectors, with the long-ranged forces of the Born charges. A mode's diffusivity sums its couplings to the others by the heat flux, and we gave that sum's delta function a Gaussian's standard deviation of 1.2 meV, which is four spacings of the lower half of the modes. The modes have Bose–Einstein statistics, and the structure is frozen at every temperature. Anharmonicity, the long free paths of sound waves, any electrons' heat and a film's interfaces are left out.", "known_error": "It usually reads low, and it failed its check on films. For about 55 bulk oxide glasses at room temperature, it gave a median 0.8 of the measured value, and 0.65 to 1.1 for eight in ten. About a quarter of those were measured as diffusivities, which we multiplied by our own heat capacities. For 19 oxide and nitride films the median was 0.8 too, but that range was 0.5 to 1.6, and it predicted the changes between one laboratory's films no better than assuming none. In–Zn and In–Ga–Zn oxides read 0.45 to 0.75, and no oxide of Hf or Zr could be checked. Other temperatures are nearly unchecked, and the cold values can be much lower still, as Si₃N₄'s was at 100 K.", "at_300_k_w_per_m_k": 0.705, "along_x_y_and_z_at_300_k_w_per_m_k": [0.747, 0.721, 0.646], "by_temperature_w_per_m_k": {"100 K": 0.34, "150 K": 0.474, "200 K": 0.575, "250 K": 0.649, "300 K": 0.705, "400 K": 0.778, "500 K": 0.821, "600 K": 0.848}}, "dielectric_response": {"method": "Perturbation theory in r²SCAN+rVV10 by our DFT code, on a shifted 2×2×2 mesh, with the ions' part from the harmonic modes at Γ. One soft mode can dominate that part in a cell.", "known_error": "These weren't themselves checked against measurements. In 356 oxide cells both constants were a median 2% above those of a method in VASP, whose static constant erred by about 25% against measured oxides. That one was 1.6 to 1.8 times too high for five of nine films with much La or Zr, and only 0.4 to 0.6 of the four highest measured constants, those of Nb₂O₅, SrTa₂O₆, LaLuO₃ and a bismuth borate.", "electronic_dielectric_constant": 3.38, "static_dielectric_constant": 11.6, "mean_born_charges_e": {"Al": 2.85, "Hf": 4.72, "O": -2.1, "Si": 3.4}}, "run_times": ["r²SCAN+rVV10 relaxation, perturbation theory with a field and Allen–Feldman sums in our DFT code (104 atoms): 807 s on 16 vCPUs (AMD EPYC)."]}